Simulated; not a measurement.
{"formula": "CuCd2F8", "space_group": "C2/m", "property": "magnetic ordering temperature, exchange couplings and magnons", "method": {"name": "r²SCAN fit to collinear orders' energies, with a classical Monte Carlo", "program": "The DFT code and UppASD 6.0.2", "known_error": "Our tests had too few crystals with such spins to give its error."}, "notes": ["The couplings are from the energies of collinear orders, with the relaxed crystal held. 10 runs were made, in cells of up to 22 atoms. The k-meshes have 64 to 84 points.", "The Curie–Weiss temperature is much rougher than an ordering temperature, and can have the wrong sign where couplings compete.", "With the same couplings, quantum spins S would have mean-field and Curie–Weiss temperatures (S + 1)/S times as large as these classical ones.", "The remaining notes are on the crystal's structure and ground state.", "r²SCAN can choose the wrong magnetic order, or give one to a crystal that really has none."], "caution": "Some of these results are doubtful; see the notes after them.", "values": {"neel_temperature_K": null}, "structure": {"cell": {"a": 9.227, "b": 7.071, "c": 4.416, "beta": 109.48}, "sites": [["Cu", "2a", 0, 0, 0], ["Cd", "4i", 0.338, 0, 0.6453], ["F", "4i", 0.1175, 0, 0.7595], ["F", "4i", 0.4078, 0, 0.1945], ["F", "8j", 0.1327, 0.1804, 0.2611]], "relaxed_in": "r²SCAN", "starting_structure": "a calculated one from the Alexandria database"}, "ground_state": {"method": "r²SCAN", "program": "dft", "energy_above_hull_meV_per_atom": 37, "magnetic_order": "antiferromagnetic"}, "notes_on_the_results": {"notes": ["This fit gave KCuF₃ five times its measured temperature, so with spins on Cu none of the figures below is given as a value.", "They are fitted to E = −Σ J e·e over pairs of unit vectors, so a positive J favours parallel spins. There are 5 couplings, out to 8.3 Å, which take in those of longer bonds. The fit has no separate term for one bond within that reach, at 8.18 Å, so its coupling is either missing or taken in by others. They have as many terms as there are energies, so nothing tests the fit. The spins are Cu 1.0 μB, by the orders' net moments.", "The chief couplings in meV, each with the first atom's number of such neighbours and how their spins lie: Cu–Cu −0.48 (2 at 4.42 Å, opposed), +0.24 (4 at 5.81 Å, parallel), −1.83 (4 at 6.30 Å, opposed), −1.01 (2 at 7.07 Å, parallel), +0.04 (4 at 8.34 Å, opposed).", "All of one atom's couplings add up to: Cu +7.07 meV. In such a sum each counts as positive where it favours this order. In the model, parallel spins lie 8.1 meV per spin above this order, with the structure held.", "This order isn't quite stable in the model, but cooling it in UppASD finds nothing that is lower by a thousandth of its energy.", "In a classical Monte Carlo (UppASD) it orders at 16 K, against 27 K in mean field. In one direction its order has next to no stiffness, since its layers or chains are hardly coupled or since couplings cancel, and a lone layer or chain of such spins never quite orders. So the Monte Carlo's figure is only an estimate: the temperature at which the order spreads across the finite sample that was simulated, or across one of its layers. Whether and where the real crystal orders would depend on its anisotropy and on quantum fluctuations, which are left out. The Curie–Weiss temperature is −36 K for these classical spins.", "Magnons, by UppASD's linear spin-wave theory without anisotropy: their band is 20 meV wide, and long waves travel at 13 km/s in the fastest direction. The long waves' speed in the slowest direction couldn't be settled.", "The remaining notes are on the crystal's structure and ground state.", "Without a U, the gap in r²SCAN of a compound with moments on an open d shell can be several times too narrow."]}, "run_times": {"this_property": ["r²SCAN single point, 10 runs (22 atoms, spin-polarised): from 9 s (64 k-points) to 29 s (84 k-points) on 16 vCPUs, summing to 2.9 min.", "UppASD, classical Heisenberg Monte Carlo temperature scan with the model's ground state and spin waves (2 spins and 16 couplings per cell, supercells of some thousands of spins): 25 s on 16 vCPUs (Intel Xeon).", "Together these used 53 vCPU-minutes."]}}